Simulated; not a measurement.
{"material": "amorphous Al₀.₇Ta₀.₃O₁.₅₄N₀.₁₇ on Si", "family": "amorphous insulators on silicon, germanium and other cubic channels", "design": {"channel": "Si", "host": "Al", "guest": "Ta", "share": 0.3, "nitrogen": 0.1}, "what": "one periodic stack of amorphous Al₀.₇Ta₀.₃O₁.₅₄N₀.₁₇ and Si(001), with two interfaces", "formula": "Al33Ta14N9O87Si88", "method": "A stack is periodic, with two abrupt interfaces on Si(001), and has no native oxide, interlayer, hydrogen or fixed charge. The insulator has just enough extra anions to take the electrons of the faces' cut bonds. The insulator was melted and quenched between the faces by the learned potential PET-MAD, with every mass set to 25 u, under restraints that keep the channel whole, its back bonds free of anions, the anions apart and the film unpolarised. Then r²SCAN relaxed it for up to about eight steps at one k-point, with the channel's inner planes held, and lined up the two sides by the potentials at their atoms. The insulator's edges are medians over 6 cells of the glass alone, which PET-MAD quenched and r²SCAN relaxed. They are from PBE0 with 1/ε∞ of exact exchange, in one snapshot of PET-MAD's zero-point and 300 K vibrations. The channel's edges are HSE06's at r²SCAN's lattice, with the valence edge raised as spin–orbit coupling raises r²SCAN's. The code is our DFT code, but for the channel's lattice and spin–orbit shift and the glass's ε∞, which are VASP's.", "check_against_measurements": {"summary": "This method failed its check, against internal photoemission from one group on 12 channels and photoemission from seven groups on silicon. Between channels, a change in the insulator's conduction edge over the channel's valence edge was 0.68 eV off (root mean square), where 0.5 was allowed and predicting no change gives 0.70. A change of insulator was 0.69 eV off for electrons, against 0.64, and 0.87 for holes, against 0.92. Without silica, both were about twice as far off as predicting no change. Against internal photoemission, the conduction edges of insulators other than silica lay 0.5 eV too low on silicon, on average, and 0.5 eV too high on germanium. Barriers for holes were 0.7 eV too high on average, and Al₂O₃'s and HfO₂'s on silicon 0.9 to 2.3 eV too high. Nine of the alloy channels weren't compared, SiGe among them. The channel's gap, which the barrier for electrons subtracts, is unchecked, as are the density, the permittivity and the bonds.", "properties": {}}, "caveats": ["The potential feels no long-range field, and it sets where the ions near the interface end up, and so the interface's dipole. Melting eight pairs again in r²SCAN moved their mean barriers by up to 0.7 eV, and the standard errors leave that out.", "A stack has a gap if r²SCAN gives it over 0.3 eV at its one k-point. The others are averaged in, and the mean is unsound if they are the majority.", "By our own rule, a cell is partly crystallised if its cations' strongest Bragg peak is over half a perfect crystal's. Glassy ones have 0.15 to 0.4 of it, and some lie between.", "The hybrid's gaps of these glasses can miss those of real films by about 2 eV either way. Silica's is 9.9 eV against a measured 8.9 (Afanas'ev and Stesmans, 2000)."], "why_null": "On silicon, melts by this potential put the conduction edges of Al₂O₃, AlN and ZrO₂ 0.9 to 1.7 eV below those from internal photoemission, so such melts' barriers are left null where the cations are mostly Al or mostly Zr.", "against_photoemission": "This very pair wasn't compared. In the check's Al₂O₃ on Si, the insulator's conduction edge over the channel's valence edge is 1.37 eV below the median of 4 series of measurements (whose values span 0.6 eV), and the barrier for holes is 1.87 eV above the median of 6 series of measurements (whose values span 1.0 eV). Nitrogen moves the valence edge, and this design may miss by another amount.", "this_stack": {"electron_barrier_ev": null, "hole_barrier_ev": null, "r2scan_gap_at_one_k_point_ev": 0.24}, "mean_of_all_stacks": {"electron_barrier_ev": null, "hole_barrier_ev": null, "percent_with_a_gap": 60.0}, "partly_crystallised": false, "strongest_bragg_peak_of_the_cations": 0.213, "mean_atom_of_the_channel_faces": {"bonds_to_insulator_anions": 2.0, "bonds_to_insulator_cations": 0.062, "bonds_along_the_face": 0.0, "share_with_under_four_bonds": 0.0}, "largest_force_left_ev_angstrom": 0.132, "quench_ps": 13.8, "structure_from_learned_potential": {"lattice_angstrom": [[10.88, 0.0, 0.0], [0.0, 10.88, 0.0], [0.0, 0.0, 32.344]], "sites_fractional": [["Si", 0.9855, 0.9845, 0.4178], ["Si", 0.2792, 0.2856, 0.4185], ["Si", 0.0275, 0.5235, 0.4211], ["Si", 0.2202, 0.7464, 0.4245], ["Si", 0.5251, 0.0239, 0.4212], ["Si", 0.7258, 0.2351, 0.421], ["Si", 0.4795, 0.4952, 0.4252], ["Si", 0.7782, 0.7704, 0.4225], ["Si", 0.1303, 0.3829, 0.3775], ["Si", 0.3786, 0.1292, 0.3801], ["Si", 0.1242, 0.8773, 0.376], ["Si", 0.3744, 0.6399, 0.3835], ["Si", 0.6207, 0.3813, 0.3809], ["Si", 0.8734, 0.1313, 0.3792], ["Si", 0.6299, 0.8764, 0.3802], ["Si", 0.8774, 0.6241, 0.3799], ["Si", 0.0026, 0.2529, 0.3373], ["Si", 0.2534, 0.0038, 0.3371], ["Si", 0.999, 0.7489, 0.3358], ["Si", 0.2568, 0.5091, 0.3372], ["Si", 0.5012, 0.2537, 0.3369], ["Si", 0.7523, 0.0017, 0.3368], ["Si", 0.5024, 0.7533, 0.3384], ["Si", 0.7501, 0.5007, 0.338], ["Si", 0.125, 0.125, 0.2943], ["Si", 0.375, 0.375, 0.2943], ["Si", 0.125, 0.625, 0.2943], ["Si", 0.375, 0.875, 0.2943], ["Si", 0.625, 0.125, 0.2943], ["Si", 0.875, 0.375, 0.2943], ["Si", 0.625, 0.625, 0.2943], ["Si", 0.875, 0.875, 0.2943], ["Si", 0.0, 0.0, 0.2523], ["Si", 0.25, 0.25, 0.2523], ["Si", 0.0, 0.5, 0.2523], ["Si", 0.25, 0.75, 0.2523], ["Si", 0.5, 0.0, 0.2523], ["Si", 0.75, 0.25, 0.2523], ["Si", 0.5, 0.5, 0.2523], ["Si", 0.75, 0.75, 0.2523], ["Si", 0.125, 0.375, 0.2102], ["Si", 0.375, 0.125, 0.2102], ["Si", 0.125, 0.875, 0.2102], ["Si", 0.375, 0.625, 0.2102], ["Si", 0.625, 0.375, 0.2102], ["Si", 0.875, 0.125, 0.2102], ["Si", 0.625, 0.875, 0.2102], ["Si", 0.875, 0.625, 0.2102], ["Si", 0.0, 0.25, 0.1682], ["Si", 0.25, 0.0, 0.1682], ["Si", 0.0, 0.75, 0.1682], ["Si", 0.25, 0.5, 0.1682], ["Si", 0.5, 0.25, 0.1682], ["Si", 0.75, 0.0, 0.1682], ["Si", 0.5, 0.75, 0.1682], ["Si", 0.75, 0.5, 0.1682], ["Si", 0.125, 0.125, 0.1261], ["Si", 0.375, 0.375, 0.1261], ["Si", 0.125, 0.625, 0.1261], ["Si", 0.375, 0.875, 0.1261], ["Si", 0.625, 0.125, 0.1261], ["Si", 0.875, 0.375, 0.1261], ["Si", 0.625, 0.625, 0.1261], ["Si", 0.875, 0.875, 0.1261], ["Si", 0.001, 0.9987, 0.0833], ["Si", 0.2508, 0.2492, 0.0815], ["Si", 0.0033, 0.4978, 0.0847], ["Si", 0.2587, 0.7463, 0.0845], ["Si", 0.4943, 0.0065, 0.0828], ["Si", 0.7496, 0.246, 0.0861], ["Si", 0.4993, 0.5021, 0.0831], ["Si", 0.748, 0.753, 0.0831], ["Si", 0.1278, 0.3776, 0.0398], ["Si", 0.3729, 0.1287, 0.0358], ["Si", 0.138, 0.8757, 0.0446], ["Si", 0.3836, 0.6298, 0.0379], ["Si", 0.6236, 0.3678, 0.0454], ["Si", 0.8691, 0.123, 0.0426], ["Si", 0.6216, 0.8825, 0.0416], ["Si", 0.8775, 0.624, 0.0443], ["Si", 0.9716, 0.2702, 0.0034], ["Si", 0.2658, 0.9764, 0.9948], ["Si", 0.0309, 0.7288, 0.0074], ["Si", 0.2355, 0.5251, 0.9976], ["Si", 0.5213, 0.2434, 0.9957], ["Si", 0.7204, 0.0267, 0.9983], ["Si", 0.4886, 0.7824, 0.9951], ["Si", 0.7683, 0.4739, 0.0071], ["O", 0.9798, 0.8088, 0.9698], ["Al", 0.8106, 0.6781, 0.6887], ["Al", 0.2583, 0.4204, 0.6382], ["Ta", 0.4569, 0.8855, 0.5848], ["O", 0.3487, 0.1978, 0.68], ["O", 0.8681, 0.7475, 0.8272], ["O", 0.57, 0.7554, 0.9524], ["Al", 0.1984, 0.1181, 0.6768], ["Al", 0.8938, 0.3662, 0.4896], ["O", 0.2613, 0.8909, 0.8511], ["O", 0.9649, 0.3924, 0.7417], ["O", 0.8405, 0.7706, 0.7341], ["O", 0.128, 0.6773, 0.6412], ["O", 0.3623, 0.466, 0.5371], ["Al", 0.6909, 0.8275, 0.9273], ["Ta", 0.3223, 0.5654, 0.7642], ["Al", 0.0374, 0.5413, 0.6354], ["N", 0.3193, 0.3628, 0.8748], ["O", 0.6227, 0.135, 0.9856], ["Al", 0.2619, 0.3677, 0.5638], ["O", 0.1017, 0.1984, 0.8891], ["O", 0.2175, 0.238, 0.4618], ["Al", 0.6828, 0.568, 0.92], ["O", 0.1649, 0.4592, 0.5952], ["O", 0.7815, 0.7808, 0.5585], ["O", 0.6471, 0.6144, 0.8206], ["O", 0.8848, 0.8767, 0.4286], ["O", 0.9926, 0.8039, 0.5124], ["Al", 0.6785, 0.2973, 0.6623], ["Al", 0.8429, 0.4394, 0.7046], ["O", 0.4668, 0.5559, 0.7341], ["Ta", 0.9048, 0.5955, 0.8694], ["O", 0.9087, 0.54, 0.6017], ["Al", 0.3575, 0.9803, 0.7431], ["O", 0.4022, 0.2834, 0.7739], ["Ta", 0.2774, 0.6891, 0.6671], ["Al", 0.0712, 0.0907, 0.9294], ["O", 0.2081, 0.0004, 0.715], ["O", 0.9823, 0.1303, 0.7668], ["O", 0.2335, 0.8123, 0.4691], ["O", 0.8463, 0.0189, 0.8381], ["O", 0.3496, 0.5366, 0.6582], ["O", 0.094, 0.2164, 0.7038], ["O", 0.228, 0.4343, 0.748], ["Al", 0.5405, 0.5231, 0.8441], ["O", 0.7686, 0.4713, 0.8827], ["O", 0.8727, 0.3773, 0.9901], ["Al", 0.808, 0.9315, 0.7238], ["O", 0.9878, 0.4667, 0.4646], ["N", 0.0593, 0.0213, 0.4627], ["O", 0.3519, 0.3178, 0.6093], ["Ta", 0.7685, 0.4654, 0.5837], ["Ta", 0.7704, 0.8765, 0.6047], ["Al", 0.1145, 0.8862, 0.4961], ["Al", 0.7404, 0.3172, 0.8624], ["O", 0.5601, 0.9317, 0.541], ["O", 0.3761, 0.8772, 0.9827], ["Ta", 0.4224, 0.2896, 0.8308], ["O", 0.2953, 0.4868, 0.9537], ["O", 0.195, 0.017, 0.9529], ["Al", 0.4534, 0.2333, 0.724], ["O", 0.584, 0.3548, 0.8427], ["O", 0.164, 0.0034, 0.5348], ["O", 0.6309, 0.6707, 0.6822], ["Al", 0.9496, 0.8187, 0.9192], ["O", 0.2159, 0.2225, 0.5475], ["O", 0.9811, 0.2439, 0.5099], ["O", 0.833, 0.7927, 0.6502], ["N", 0.8059, 0.7017, 0.9118], ["O", 0.4248, 0.7285, 0.549], ["O", 0.7541, 0.1924, 0.8933], ["Ta", 0.1156, 0.1508, 0.4976], ["O", 0.7611, 0.3039, 0.6063], ["O", 0.0691, 0.8926, 0.7898], ["O", 0.7824, 0.3095, 0.4588], ["O", 0.2516, 0.6844, 0.7255], ["O", 0.4201, 0.8543, 0.7143], ["O", 0.4559, 0.9282, 0.79], ["Al", 0.8376, 0.8153, 0.5069], ["O", 0.563, 0.3354, 0.7031], ["N", 0.3915, 0.7887, 0.6364], ["N", 0.7432, 0.5393, 0.7384], ["O", 0.5144, 0.5563, 0.4722], ["Al", 0.7675, 0.877, 0.8327], ["O", 0.7445, 0.0499, 0.7629], ["O", 0.2583, 0.0537, 0.7855], ["Ta", 0.1372, 0.3551, 0.8707], ["O", 0.821, 0.2729, 0.6931], ["O", 0.6949, 0.9116, 0.8804], ["O", 0.4899, 0.0813, 0.7356], ["Al", 0.6944, 0.1627, 0.5892], ["O", 0.6108, 0.5404, 0.5667], ["Al", 0.5991, 0.5088, 0.7051], ["Al", 0.2234, 0.0836, 0.5791], ["Al", 0.9438, 0.3867, 0.7956], ["Al", 0.9368, 0.1669, 0.7114], ["O", 0.5861, 0.1868, 0.6329], ["Al", 0.4223, 0.1797, 0.6279], ["Al", 0.848, 0.1221, 0.7976], ["O", 0.6335, 0.1712, 0.5401], ["O", 0.4819, 0.3121, 0.9532], ["Ta", 0.5387, 0.8168, 0.674], ["O", 0.1557, 0.1054, 0.6266], ["N", 0.6306, 0.127, 0.4424], ["O", 0.3794, 0.3865, 0.4358], ["O", 0.6858, 0.5227, 0.9696], ["O", 0.1266, 0.6261, 0.9888], ["O", 0.4078, 0.5112, 0.8145], ["N", 0.3817, 0.0422, 0.5957], ["Al", 0.8018, 0.0424, 0.8943], ["O", 0.089, 0.3481, 0.8157], ["O", 0.8302, 0.2805, 0.8153], ["Ta", 0.6277, 0.0437, 0.4996], ["O", 0.7049, 0.4598, 0.6612], ["O", 0.8, 0.0443, 0.5976], ["O", 0.2102, 0.6632, 0.806], ["O", 0.8894, 0.5342, 0.8104], ["O", 0.1293, 0.6286, 0.4315], ["O", 0.5286, 0.5305, 0.8992], ["O", 0.924, 0.5613, 0.6795], ["O", 0.7772, 0.9693, 0.5011], ["Ta", 0.1359, 0.7949, 0.8309], ["Al", 0.5949, 0.9655, 0.7608], ["N", 0.0295, 0.4876, 0.8876], ["O", 0.4899, 0.967, 0.467], ["Ta", 0.7666, 0.6611, 0.7816], ["O", 0.8166, 0.4301, 0.5324], ["O", 0.9551, 0.9825, 0.9095], ["O", 0.9158, 0.0161, 0.6983], ["O", 0.6514, 0.9157, 0.7089], ["O", 0.0401, 0.7449, 0.8794], ["Ta", 0.4828, 0.5802, 0.5293], ["Al", 0.114, 0.0269, 0.7619], ["Al", 0.3557, 0.9981, 0.8248], ["N", 0.6013, 0.8904, 0.6219], ["Al", 0.4093, 0.4235, 0.9232], ["O", 0.6826, 0.8362, 0.7885], ["O", 0.7511, 0.9624, 0.9524], ["O", 0.124, 0.4324, 0.6691], ["Al", 0.1103, 0.373, 0.7184], ["O", 0.0092, 0.1923, 0.964], ["O", 0.4236, 0.1275, 0.8473], ["O", 0.7519, 0.7303, 0.47]]}, "structure_after_r2scan": {"lattice_angstrom": [[10.88, 0.0, 0.0], [0.0, 10.88, 0.0], [0.0, 0.0, 32.344]], "sites_fractional": [["Si", 0.9839, 0.9838, 0.4167], ["Si", 0.2768, 0.283, 0.4173], ["Si", 0.0242, 0.5233, 0.4195], ["Si", 0.2176, 0.744, 0.4229], ["Si", 0.5212, 0.023, 0.4197], ["Si", 0.7243, 0.2346, 0.4203], ["Si", 0.4764, 0.4923, 0.4235], ["Si", 0.7766, 0.7714, 0.4216], ["Si", 0.1273, 0.381, 0.3774], ["Si", 0.3757, 0.1279, 0.3793], ["Si", 0.1227, 0.877, 0.3755], ["Si", 0.3732, 0.6393, 0.3831], ["Si", 0.62, 0.3812, 0.3807], ["Si", 0.8724, 0.1317, 0.3794], ["Si", 0.6273, 0.876, 0.3802], ["Si", 0.8748, 0.6248, 0.3794], ["Si", 0.0014, 0.2515, 0.3368], ["Si", 0.2519, 0.0023, 0.3364], ["Si", 0.9979, 0.7484, 0.3354], ["Si", 0.2554, 0.5073, 0.3371], ["Si", 0.5005, 0.2532, 0.3366], ["Si", 0.7516, 0.0011, 0.3367], ["Si", 0.5017, 0.7521, 0.3378], ["Si", 0.7492, 0.5001, 0.3375], ["Si", 0.125, 0.125, 0.2943], ["Si", 0.375, 0.375, 0.2943], ["Si", 0.125, 0.625, 0.2943], ["Si", 0.375, 0.875, 0.2943], ["Si", 0.625, 0.125, 0.2943], ["Si", 0.875, 0.375, 0.2943], ["Si", 0.625, 0.625, 0.2943], ["Si", 0.875, 0.875, 0.2943], ["Si", 0.0, 0.0, 0.2523], ["Si", 0.25, 0.25, 0.2523], ["Si", 0.0, 0.5, 0.2523], ["Si", 0.25, 0.75, 0.2523], ["Si", 0.5, 0.0, 0.2523], ["Si", 0.75, 0.25, 0.2523], ["Si", 0.5, 0.5, 0.2523], ["Si", 0.75, 0.75, 0.2523], ["Si", 0.125, 0.375, 0.2102], ["Si", 0.375, 0.125, 0.2102], ["Si", 0.125, 0.875, 0.2102], ["Si", 0.375, 0.625, 0.2102], ["Si", 0.625, 0.375, 0.2102], ["Si", 0.875, 0.125, 0.2102], ["Si", 0.625, 0.875, 0.2102], ["Si", 0.875, 0.625, 0.2102], ["Si", 0.0, 0.25, 0.1682], ["Si", 0.25, 0.0, 0.1682], ["Si", 0.0, 0.75, 0.1682], ["Si", 0.25, 0.5, 0.1682], ["Si", 0.5, 0.25, 0.1682], ["Si", 0.75, 0.0, 0.1682], ["Si", 0.5, 0.75, 0.1682], ["Si", 0.75, 0.5, 0.1682], ["Si", 0.125, 0.125, 0.1261], ["Si", 0.375, 0.375, 0.1261], ["Si", 0.125, 0.625, 0.1261], ["Si", 0.375, 0.875, 0.1261], ["Si", 0.625, 0.125, 0.1261], ["Si", 0.875, 0.375, 0.1261], ["Si", 0.625, 0.625, 0.1261], ["Si", 0.875, 0.875, 0.1261], ["Si", 0.0023, 0.9971, 0.0832], ["Si", 0.2506, 0.2475, 0.0815], ["Si", 0.0025, 0.497, 0.0848], ["Si", 0.2591, 0.7453, 0.0842], ["Si", 0.4945, 0.0039, 0.0824], ["Si", 0.7504, 0.2439, 0.086], ["Si", 0.5003, 0.5, 0.0831], ["Si", 0.7491, 0.7505, 0.0832], ["Si", 0.1242, 0.3735, 0.0401], ["Si", 0.3697, 0.1232, 0.0353], ["Si", 0.1361, 0.8716, 0.0438], ["Si", 0.3802, 0.6226, 0.0372], ["Si", 0.6222, 0.364, 0.0453], ["Si", 0.8694, 0.1191, 0.042], ["Si", 0.6203, 0.8763, 0.0408], ["Si", 0.8744, 0.6195, 0.0436], ["Si", 0.9706, 0.2664, 0.0027], ["Si", 0.2652, 0.9681, 0.994], ["Si", 0.0276, 0.7243, 0.0076], ["Si", 0.2276, 0.5198, 0.9977], ["Si", 0.5177, 0.2388, 0.9967], ["Si", 0.7163, 0.0259, 0.9995], ["Si", 0.4841, 0.7737, 0.9954], ["Si", 0.7673, 0.4667, 0.0068], ["O", 0.9728, 0.8035, 0.97], ["Al", 0.7932, 0.6682, 0.6907], ["Al", 0.25, 0.4282, 0.6399], ["Ta", 0.4491, 0.8804, 0.5822], ["O", 0.3357, 0.1797, 0.6809], ["O", 0.8485, 0.7385, 0.8286], ["O", 0.5675, 0.7374, 0.9508], ["Al", 0.183, 0.106, 0.677], ["Al", 0.8932, 0.3631, 0.4881], ["O", 0.2571, 0.8781, 0.8526], ["O", 0.9535, 0.3848, 0.7425], ["O", 0.8211, 0.766, 0.7352], ["O", 0.1193, 0.6799, 0.6469], ["O", 0.362, 0.4551, 0.5389], ["Al", 0.6843, 0.8279, 0.9288], ["Ta", 0.3104, 0.5478, 0.7661], ["Al", 0.0275, 0.5445, 0.6383], ["N", 0.3058, 0.3458, 0.8755], ["O", 0.6202, 0.1328, 0.9847], ["Al", 0.2553, 0.3643, 0.5661], ["O", 0.0899, 0.1817, 0.8864], ["O", 0.2213, 0.2327, 0.4618], ["Al", 0.6554, 0.5814, 0.9244], ["O", 0.1616, 0.4638, 0.596], ["O", 0.778, 0.7829, 0.5587], ["O", 0.6268, 0.6046, 0.8192], ["O", 0.8835, 0.877, 0.4291], ["O", 0.9873, 0.8059, 0.5125], ["Al", 0.667, 0.2909, 0.6627], ["Al", 0.8309, 0.4325, 0.7054], ["O", 0.457, 0.5431, 0.737], ["Ta", 0.8856, 0.5849, 0.8711], ["O", 0.9026, 0.5384, 0.6031], ["Al", 0.3399, 0.9644, 0.7419], ["O", 0.393, 0.2704, 0.7742], ["Ta", 0.2697, 0.6985, 0.672], ["Al", 0.0661, 0.0811, 0.9298], ["O", 0.1862, 0.9896, 0.7161], ["O", 0.9666, 0.1111, 0.765], ["O", 0.23, 0.809, 0.468], ["O", 0.8335, 0.0123, 0.8379], ["O", 0.3366, 0.5431, 0.663], ["O", 0.0763, 0.2079, 0.7015], ["O", 0.2178, 0.4177, 0.7474], ["Al", 0.5303, 0.5097, 0.8462], ["O", 0.7465, 0.4717, 0.8824], ["O", 0.8718, 0.3725, 0.9883], ["Al", 0.7855, 0.9242, 0.7227], ["O", 0.9804, 0.4686, 0.4631], ["N", 0.0594, 0.02, 0.4619], ["O", 0.3405, 0.3159, 0.6135], ["Ta", 0.7662, 0.461, 0.5828], ["Ta", 0.7658, 0.8746, 0.6054], ["Al", 0.1114, 0.8834, 0.4949], ["Al", 0.7309, 0.3132, 0.8639], ["O", 0.5523, 0.9297, 0.54], ["O", 0.3771, 0.8708, 0.9797], ["Ta", 0.4125, 0.2799, 0.8312], ["O", 0.2788, 0.4755, 0.9527], ["O", 0.1916, 0.0072, 0.952], ["Al", 0.4401, 0.2197, 0.7244], ["O", 0.5744, 0.3425, 0.8442], ["O", 0.1632, 0.9971, 0.5342], ["O", 0.6122, 0.6598, 0.6815], ["Al", 0.9413, 0.8112, 0.9198], ["O", 0.2086, 0.2181, 0.5504], ["O", 0.9839, 0.2428, 0.5071], ["O", 0.8128, 0.7845, 0.6521], ["N", 0.7941, 0.7001, 0.9123], ["O", 0.4213, 0.7214, 0.5467], ["O", 0.752, 0.1883, 0.8938], ["Ta", 0.1175, 0.1472, 0.497], ["O", 0.7494, 0.3011, 0.6064], ["O", 0.0636, 0.8741, 0.7919], ["O", 0.7763, 0.3058, 0.4599], ["O", 0.2405, 0.6712, 0.7309], ["O", 0.3851, 0.8412, 0.7066], ["O", 0.4352, 0.9067, 0.7871], ["Al", 0.8325, 0.8179, 0.506], ["O", 0.5488, 0.3238, 0.7034], ["N", 0.3852, 0.7753, 0.6327], ["N", 0.7321, 0.5353, 0.7385], ["O", 0.5103, 0.5497, 0.4715], ["Al", 0.7536, 0.8713, 0.8345], ["O", 0.7269, 0.0416, 0.763], ["O", 0.2457, 0.0413, 0.786], ["Ta", 0.1226, 0.3422, 0.8722], ["O", 0.8088, 0.2658, 0.6937], ["O", 0.6825, 0.9096, 0.8816], ["O", 0.4728, 0.0663, 0.7359], ["Al", 0.6823, 0.1607, 0.5887], ["O", 0.6121, 0.5363, 0.5651], ["Al", 0.5863, 0.4995, 0.7066], ["Al", 0.2149, 0.075, 0.5794], ["Al", 0.933, 0.3815, 0.7965], ["Al", 0.9216, 0.1545, 0.7098], ["O", 0.5748, 0.1819, 0.6328], ["Al", 0.4102, 0.1727, 0.6289], ["Al", 0.8331, 0.1147, 0.7974], ["O", 0.6214, 0.1704, 0.5397], ["O", 0.4745, 0.3052, 0.9538], ["Ta", 0.5274, 0.8073, 0.6702], ["O", 0.1441, 0.0851, 0.6269], ["N", 0.6282, 0.1247, 0.4406], ["O", 0.377, 0.3838, 0.4344], ["O", 0.682, 0.512, 0.9693], ["O", 0.1229, 0.6238, 0.9872], ["O", 0.3987, 0.488, 0.8162], ["N", 0.3745, 0.0363, 0.5956], ["Al", 0.7944, 0.0373, 0.8962], ["O", 0.0771, 0.3393, 0.8168], ["O", 0.8184, 0.2742, 0.815], ["Ta", 0.6215, 0.0462, 0.4979], ["O", 0.6943, 0.4519, 0.6638], ["O", 0.788, 0.0431, 0.5985], ["O", 0.2056, 0.6449, 0.8103], ["O", 0.8764, 0.5289, 0.8107], ["O", 0.1273, 0.6263, 0.4306], ["O", 0.5106, 0.5244, 0.9004], ["O", 0.9121, 0.557, 0.6812], ["O", 0.7706, 0.9708, 0.5014], ["Ta", 0.1325, 0.7797, 0.8337], ["Al", 0.5778, 0.9545, 0.7623], ["N", 0.0098, 0.475, 0.887], ["O", 0.4846, 0.97, 0.4663], ["Ta", 0.7497, 0.6554, 0.783], ["O", 0.8219, 0.4217, 0.5331], ["O", 0.948, 0.9747, 0.9092], ["O", 0.8845, 0.0096, 0.694], ["O", 0.6263, 0.9005, 0.7111], ["O", 0.0285, 0.7349, 0.8798], ["Ta", 0.4788, 0.5717, 0.5283], ["Al", 0.1003, 0.011, 0.7646], ["Al", 0.346, 0.9849, 0.8244], ["N", 0.5931, 0.8833, 0.6202], ["Al", 0.3959, 0.412, 0.9243], ["O", 0.6648, 0.8302, 0.7912], ["O", 0.746, 0.9623, 0.9524], ["O", 0.1126, 0.4294, 0.6696], ["Al", 0.0967, 0.3628, 0.7179], ["O", 0.0136, 0.194, 0.962], ["O", 0.4202, 0.1142, 0.8447], ["O", 0.7487, 0.7312, 0.4693]]}, "definitions": "The barrier for holes is the channel's valence edge less the insulator's, and that for electrons is the insulator's conduction edge less the channel's. By our own rule, the glass's valence edge passes over one filled level for every 20 anions, which in oxides usually puts it 0.2 to 0.7 eV under the highest, and with nitrogen can put it further. Its conduction edge passes over up to as many empty levels that are spread over fewer than ten atoms.", "run_times": ["r²SCAN and HSE06 on the channel's crystal in our DFT code (8 atoms): 26 s on 16 vCPUs (Intel Xeon).", "melt, quench and vibrations of the glass with PET-MAD, 6 runs (117 atoms): 2,170 to 2,951 s each on 4 vCPUs (AMD EPYC).", "r²SCAN relaxation of the glass in our DFT code, 6 runs (117 atoms): 241 to 539 s each on 16 vCPUs (AMD EPYC, Intel Xeon).", "levels of the glass in our DFT code, once with HSE06 and twice with dielectric-dependent PBE0, 6 runs (117 atoms): 189 to 455 s each on 16 vCPUs (AMD EPYC).", "melt and quench of the insulator on the channel with PET-MAD, 10 runs (231 atoms): 441 to 1,601 s each on 16 vCPUs (AMD EPYC, Intel Xeon).", "r²SCAN relaxation of the stack in our DFT code, 10 runs (231 atoms): 153 to 360 s each on 16 vCPUs (AMD EPYC, Intel Xeon)."]}